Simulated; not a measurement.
{"formula": "BaCa3Zn3", "space_group": "R-3m", "property": "magnetic ground state among collinear orders", "method": {"name": "r²SCAN", "program": "dft", "known_error": "On metals with no moment on V to Ni or in an f shell in our tests, it told rightly whether a magnet has a net moment or is an antiferromagnet in 4 of 7, gave moments to 7 of 18 that have no magnetic order, and made weak magnets' moments several times too large. Its competing phases and elements may have used any of our builds. Put on one zero, their energies agreed within 0.13 meV per atom in nine of ten, but about one magnetic run in fifty ended in another state."}, "notes": ["The polarisation is averaged over about 0.1 eV."], "caution": "Some of these results are doubtful; see the notes after them.", "structure": {"cell": {"a": 7.841, "c": 24.504}, "sites": [["Ba", "6c", 0, 0, 0.0761], ["Ca", "18h", 0.1674, 0.8326, 0.2332], ["Zn", "18h", 0.1135, 0.8865, 0.6664]], "relaxed_in": "r²SCAN", "starting_structure": "a calculated one from the Alexandria database"}, "values": {"magnetic_order": "ferromagnetic", "kind_of_order_is_decided_in_this_method": false, "net_moment_μB_per_formula_unit": 0.28, "magnetisation_T": 0.015, "spin_polarisation_at_fermi_level_percent": 9, "list_of_orders": [{"order": "parallel spins", "energy_meV_per_magnetic_atom": 0}, {"order": "no moments", "energy_meV_per_magnetic_atom": 10.7}]}, "ground_state": {"method": "r²SCAN", "program": "dft", "energy_above_hull_meV_per_atom": 81}, "notes_on_the_results": {"notes": ["By their coarse meshes of k-points, the list's energies can be several meV off.", "The magnetic order is undecided, since no order with opposed spins was tried. The values are for parallel spins. The moment lies between the atoms. DFT often gives a metal weak moments that the real one lacks, so this one's may not be real.", "This is the lowest state found from two collinear starts. The list's distances and energies, per Ba or Ca atom, are from rougher runs with fewer k-points, on the structure relaxed from parallel spins. With the two compared states relaxed and with the full k-points, the best other state lies 6.7 meV per Ba or Ca atom higher. Most of the moment lies outside the spheres of the atoms that count as magnetic, so these energies aren't couplings between those atoms' spins."]}}